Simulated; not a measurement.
{"material": "amorphous Hf₆₆Ta₁₇Zr₁₇ oxide", "nominal_atomic_percent": {"Hf": 21.39, "O": 67.59, "Ta": 5.51, "Zr": 5.51}, "how_its_cells_were_made": "The learned potential PET-MAD-S 1.6 cooled 6 melts of about 100 atoms (starting temperature 4100 to 4500 K) at 90 to 290 K/ps, with its pressure corrected to DFT's, to 45% of their starting temperature, and then to 300 K in a few ps. VASP, in r²SCAN+rVV10 without spin, then relaxed each glass's atoms and volume at 0 K. Springs kept the hot anions from pairing. So fast a quench leaves more disorder than a real glass has, and the composition may really crystallise or unmix.", "cell": "Number 1 of 6. One cell's values scatter about the glass's.", "atoms_in_the_cell": {"Hf": 21, "O": 67, "Ta": 6, "Zr": 5}, "structure": {"method": "A learned potential's quench, last relaxed in r²SCAN+rVV10 by our DFT code.", "cubic_cell_side_angstrom": 10.898, "positions_angstrom": {"Hf": [[2.59, 6.12, 2.6], [9.78, 0.91, 1.32], [7.93, 3.14, 10.3], [6.62, 10.14, 2.93], [7.07, 6.55, 9.5], [7.21, 2.88, 6.38], [0.38, 7.95, 4.41], [1.84, 3.18, 0.72], [5.11, 5.0, 4.21], [10.06, 4.55, 1.62], [1.42, 2.9, 7.39], [10.3, 6.2, 9.89], [5.2, 7.71, 1.21], [4.38, 5.28, 7.45], [5.21, 4.35, 0.33], [2.59, 6.07, 10.12], [3.37, 9.42, 4.09], [8.45, 5.12, 4.29], [1.96, 8.29, 7.57], [9.0, 7.74, 1.62], [6.83, 2.41, 2.45]], "O": [[1.21, 9.87, 4.63], [4.59, 0.64, 8.75], [3.36, 0.48, 4.84], [10.03, 3.98, 3.61], [8.5, 3.03, 1.51], [9.88, 8.47, 3.19], [1.04, 4.95, 10.57], [1.8, 9.9, 8.73], [8.61, 4.42, 6.3], [0.41, 7.62, 6.52], [7.6, 10.62, 4.54], [8.54, 5.84, 2.4], [6.04, 6.65, 7.77], [3.43, 1.79, 0.52], [7.79, 2.52, 8.34], [3.3, 4.7, 0.94], [7.06, 8.39, 2.0], [10.56, 2.1, 8.1], [5.59, 4.05, 6.28], [6.74, 6.21, 4.67], [7.96, 0.6, 2.14], [5.54, 9.58, 7.27], [6.23, 2.6, 0.39], [7.49, 10.63, 8.48], [6.17, 6.07, 0.55], [6.67, 4.56, 9.59], [3.64, 10.12, 10.68], [9.89, 9.67, 0.68], [1.93, 2.68, 9.5], [10.55, 6.55, 1.05], [5.97, 10.63, 0.56], [4.63, 9.34, 2.35], [2.65, 10.76, 2.54], [9.24, 4.62, 10.54], [3.17, 4.61, 3.92], [5.39, 0.96, 2.75], [4.35, 6.38, 5.71], [5.57, 4.03, 2.42], [0.32, 4.31, 6.16], [10.05, 10.15, 8.7], [5.94, 1.13, 6.25], [8.92, 1.3, 10.3], [1.89, 2.39, 2.84], [0.86, 7.8, 9.79], [5.4, 9.22, 4.68], [0.94, 0.31, 10.81], [9.61, 6.54, 5.12], [3.17, 9.13, 6.26], [3.22, 7.23, 0.71], [5.8, 8.15, 10.09], [10.7, 0.69, 3.04], [7.24, 3.3, 4.29], [1.09, 6.07, 4.11], [7.75, 8.61, 6.32], [3.13, 6.9, 8.29], [10.84, 2.65, 0.95], [2.22, 8.01, 3.28], [8.58, 0.98, 6.51], [2.88, 4.13, 7.03], [4.62, 6.54, 2.86], [4.14, 4.93, 9.5], [1.15, 4.63, 2.15], [2.51, 1.19, 7.44], [8.64, 7.46, 10.44], [0.52, 5.68, 8.26], [8.9, 6.23, 8.26], [1.18, 2.12, 5.34]], "Ta": [[0.23, 9.63, 10.11], [10.13, 5.76, 6.82], [9.15, 0.98, 8.39], [1.45, 0.85, 3.92], [4.13, 0.19, 1.32], [7.23, 10.41, 6.37]], "Zr": [[1.14, 3.97, 4.21], [4.13, 0.19, 6.67], [5.82, 10.12, 9.52], [5.97, 7.66, 5.97], [2.66, 0.79, 9.5]]}}, "density": {"method": "The volume that VASP's r²SCAN+rVV10 gave after the learned potential's quench.", "known_error": "It was 4% from the measured density (root mean square) in 45 oxide glasses and dense films.", "g_per_cm3": 8.16}, "thermal_conductivity": {"method": "Calculated by the harmonic theory of Allen and Feldman, in r²SCAN+rVV10 without spin, by our plane-wave PAW DFT code. That relaxed the cell's atoms again at its volume, to 0.003 eV/Å, and found its force constants by perturbation theory, at 500 eV and Γ. They were interpolated to 4×4×4 wavevectors, with the long-ranged forces of the Born charges. A mode's diffusivity sums its couplings to the others by the heat flux, and we gave that sum's delta function a Gaussian's standard deviation of 1.1 meV, which is four spacings of the lower half of the modes. The modes have Bose–Einstein statistics, and the structure is frozen at every temperature. Anharmonicity, the long free paths of sound waves, any electrons' heat and a film's interfaces are left out.", "known_error": "It usually reads low, and it failed its check on films. For about 55 bulk oxide glasses at room temperature, it gave a median 0.8 of the measured value, and 0.65 to 1.1 for eight in ten. About a quarter of those were measured as diffusivities, which we multiplied by our own heat capacities. For 19 oxide and nitride films the median was 0.8 too, but that range was 0.5 to 1.6, and it predicted the changes between one laboratory's films no better than assuming none. In–Zn and In–Ga–Zn oxides read 0.45 to 0.75, and no oxide of Hf or Zr could be checked. Other temperatures are nearly unchecked, and the cold values can be much lower still, as Si₃N₄'s was at 100 K.", "at_300_k_w_per_m_k": 0.744, "along_x_y_and_z_at_300_k_w_per_m_k": [0.727, 0.704, 0.802], "by_temperature_w_per_m_k": {"100 K": 0.37, "150 K": 0.506, "200 K": 0.611, "250 K": 0.688, "300 K": 0.744, "400 K": 0.815, "500 K": 0.854, "600 K": 0.878}}, "dielectric_response": {"method": "Perturbation theory in r²SCAN+rVV10 by our DFT code, on a shifted 2×2×2 mesh, with the ions' part from the harmonic modes at Γ. One soft mode can dominate that part in a cell.", "known_error": "These weren't themselves checked against measurements. In 356 oxide cells both constants were a median 2% above those of a method in VASP, whose static constant erred by about 25% against measured oxides. That one was 1.6 to 1.8 times too high for five of nine films with much La or Zr, and only 0.4 to 0.6 of the four highest measured constants, those of Nb₂O₅, SrTa₂O₆, LaLuO₃ and a bismuth borate.", "electronic_dielectric_constant": 4.24, "static_dielectric_constant": 18.4, "mean_born_charges_e": {"Hf": 5.05, "O": -2.48, "Ta": 5.84, "Zr": 5.0}}, "notes_on_the_results": {"remarks": ["1 of the 6 melts showed Bragg peaks at first, and ended amorphous only when cooled again, faster."]}, "run_times": ["r²SCAN+rVV10 relaxation, perturbation theory with a field and Allen–Feldman sums in our DFT code (99 atoms): 677 s on 16 vCPUs (AMD EPYC)."]}